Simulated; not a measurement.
{"formula": "KAgCoCl6", "space_group": "C2", "property": "relaxed structure and formation energy", "method": {"name": "r²SCAN+U+rVV10 (U = 2.3 eV on Co)", "program": "dft", "known_error": "On oxides and halides with a U in our tests, it missed measured formation enthalpies by 0.03 eV per atom and volumes by 2% on average. Its competing phases and elements may have used any of our builds. Put on one zero, their energies agreed within 0.13 meV per atom in nine of ten, but about one magnetic run in fifty ended in another state."}, "notes": ["A learned potential took the relaxation's first steps, and DFT finished it. No distortion of lower symmetry was looked for, except any that an order of spins or orbitals brings, so the crystal may be unstable against one.", "The hull is built from a list of measured and predicted phases of these elements, in the same method. Most of those were relaxed by a learned potential and then loosely by DFT, which in a few left the potential's cell as it was.", "The energies of the metals with a U, and of O₂, F₂ and Cl₂, each have a shift that is fitted to measured formation enthalpies.", "A label such as Cl1 counts that element's sites, in the structure's order.", "The crystal's structure is within 0.1 Å of space group P312.", "The formation energy is relative to bcc K, fcc Ag, Co's fitted energy and Cl₂'s fitted energy.", "Our list of phases has no other structure of this formula, so none was compared.", "Its gap is called direct or indirect in the zone of the magnetic cell, which is twice as large as the crystal's primitive cell and folds its bands.", "r²SCAN+U+rVV10 can choose the wrong magnetic order, or give one to a crystal that really has none.", "With a U, an order of the d orbitals can distort a crystal far more than it really does."], "caution": "Some of these results are doubtful; see the notes after them.", "structure": {"cell": {"a": 6.34, "b": 11.058, "c": 6.79, "beta": 90.18}, "sites": [["K", "2a", 0, 0, 0], ["Ag", "2b", 0, 0.6658, 0.5], ["Co", "2b", 0, 0.3327, 0.5], ["Cl", "4c", 0.1258, 0.496, 0.7111], ["Cl", "4c", 0.177, 0.1857, 0.7078], ["Cl", "4c", 0.1878, 0.8181, 0.7085]], "relaxed_in": "r²SCAN+U+rVV10 (U = 2.3 eV on Co)", "before_relaxation": {"source": "a calculated one from the Alexandria database", "space_group": "P312", "cell": {"a": 6.544, "c": 6.735}, "sites": [["K", "1a", 0, 0, 0], ["Ag", "1d", "1/3", "2/3", 0.5], ["Co", "1f", "2/3", "1/3", 0.5], ["Cl", "6l", 0.3932, 0.046, 0.6946]]}}, "values": {"formation_energy_eV_per_atom": -0.976, "energy_above_hull_meV_per_atom": 77, "band_gap_eV": 0.57, "gap_is_direct": true, "least_direct_gap_eV": 0.57, "density_g_per_cm3": 2.92, "volume_Å3_per_atom": 26.45, "magnetic_order": "antiferromagnetic", "kind_of_order_is_decided_in_this_method": false, "net_moment_μB_per_formula_unit": 0.0, "dimensions_of_bonding": 3, "is_polar": false, "nearest_neighbours_Å": {"Co–Cl": 2.43, "Ag–Cl": 2.49, "K–Cl": 3.07}, "neighbours": {"K": "6 Cl at 3.07 Å [KCl₆ octahedron, angles 83 to 98°]", "Ag": "6 Cl (2 at 2.49 and 4 at 2.50 Å) [AgCl₆ octahedron, angles 82 to 97°]", "Co": "6 Cl (2 at 2.43 and 4 at 2.44 Å) [CoCl₆ octahedron, angles 84 to 97°]", "Cl1": "1 Co at 2.44 Å, 1 Ag at 2.49 Å (Co–Cl–Ag 97°) and 1 K at 3.07 Å", "Cl2": "1 Co at 2.43 Å, 1 Ag at 2.50 Å (Co–Cl–Ag 96°) and 1 K at 3.07 Å", "Cl3": "1 Co at 2.44 Å, 1 Ag at 2.50 Å (Co–Cl–Ag 96°) and 1 K at 3.07 Å"}, "shortest_distances_of_other_pairs_Å": {"Ag–Co": 3.67}, "lowest_mixture_of_other_formulas": [{"formula": "KAgCl3", "space_group": "Pnma", "share_of_atoms": 0.556, "formation_energy_eV_per_atom": -1.258, "structure_is_from": "Alexandria"}, {"formula": "CoCl2", "space_group": "R-3m", "share_of_atoms": 0.333, "formation_energy_eV_per_atom": -1.06, "structure_is_from": "the Materials Project"}, {"formula": "Cl2", "share_of_atoms": 0.111}], "energy_above_that_mixture_meV_per_atom": 77}, "notes_on_the_results": {"notes": ["The crystal's relaxation began in space group P312 with 9 atoms in the primitive cell, and didn't keep that symmetry.", "Through its 6 Cl, Ag shares edges with 3 Co. Through its 6 Cl, Co shares edges with 3 Ag. That count leaves out K.", "The magnetic order is undecided, since the lowest states are too close to rank with confidence.", "Occupations of the d shells' natural orbitals, out of 1 for each spin, with U = 2.3 eV on Co: Co, majority 1.00 × 5 and minority 0.99, 0.98, 0.14 × 2, 0.04.", "The electrons with a U may settle in several states, and this is the lowest that a search found in this cell. The orbitals with a U have less symmetry than the starting structure, and the atoms were free to follow.", "The crystal has moments on Ag, which has no U, and in our tests on such compounds the gap in r²SCAN+U+rVV10 was typically a third of HSE06's."]}, "run_times": {"relaxation_and_ground_state": ["The learned potential PET-OMat, first guess at the structure, which DFT may not use (9 atoms): 11 s on 4 vCPUs (AMD EPYC).", "r²SCAN+U+rVV10 single point, 20 runs (9 atoms): from 6 s (96 k-points, light settings) to 40 s (96 k-points, spin-polarised, light settings) on 4 vCPUs (AMD EPYC), summing to 7.8 min.", "r²SCAN+U+rVV10 single point, 47 runs (spin-polarised): from 5 s (9 atoms, 48 k-points, light settings) to 50 s (36 atoms, 24 k-points, light settings) on 16 vCPUs (AMD EPYC), summing to 10 min.", "r²SCAN+U+rVV10 search for the lowest filling of the orbitals, 4 runs (spin-polarised, light settings): from 1.8 min (9 atoms, 12 k-points) to 7.2 min (9 atoms, 18 k-points) on 4 vCPUs (AMD EPYC), summing to 14 min.", "r²SCAN+U+rVV10 relaxation, 23 runs: from 11 s (9 atoms, 180 k-points, spin-polarised, 3 steps) to 6.2 min (36 atoms, 48 k-points, spin-polarised, 8 steps) on 16 vCPUs (AMD EPYC), summing to 30 min.", "r²SCAN+U+rVV10 single point (18 atoms, 48 k-points, spin-polarised, light settings): 3.3 min on 16 vCPUs (AMD EPYC).", "r²SCAN+U+rVV10 single point with band energies, 2 runs (18 atoms, 96 k-points, spin-polarised): 56 s (bands at 60 k-points) and 63 s (bands at 164 k-points) on 16 vCPUs (AMD EPYC).", "Together these used 14 vCPU-hours."]}}